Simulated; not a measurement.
{"material": "CoAl(110) on V-ended VB₂(0001) (aluminium diboride structure)", "family": "metal films on borides", "design": {"metal": "CoAl(110)", "substrate": "VB2(0001):V"}, "interface": "CoAl(110) on V-ended VB₂(0001) (aluminium diboride structure)", "metal_structure": "caesium chloride", "model": "A clean film on a clean face, at 0 K. It is strained to a common cell with at least six of its atoms to a layer, and never to a smaller one or a multiple of that, even where the two lattices match, so it usually meets the face at many different sites. The work of adhesion is the work to part them, or twice the metal's surface energy if that is less. The contact angle follows from it by the Young–Dupré equation.", "method": "r²SCAN+rVV10 with PAW at 450 eV, in the DFT code. The learned potential PET-MAD searched for the face's reconstruction and the film's placing, and DFT relaxed the lowest that it found, with the ceramic's lower half held and the film's outer layers rigid. There is no dipole correction. The metal's surface energy is for the film's own strain, by r²SCAN+rVV10, with its own PAW datasets and a smooth cutoff centred on 510 eV. The crystal was strained in the plane as the film is, and its planes' spacing was relaxed. A slab of eight such planes, with one cell in the plane and so no room to reconstruct, was relaxed, and counted from that crystal. With no strain that method gives 2.66 J/m², against 2.67 at 450 eV in the DFT code. Each material's crystal, the ceramic's surface energy and an insulator's band edges were calculated once beforehand, and aren't among this design's timed runs. The crystals and edges are from the DFT code, and a surface energy whose method isn't given above is from the DFT code.", "check_against_measurements": {"summary": "The work of adhesion was compared with published wetting, mostly read at second hand (Samsonov 1973, Passerone 2006 and 2007, and others). Nearly all is of liquid drops, whose works were divided by 0.78, the median ratio of the liquids' measured tensions to the calculated surface energies. On 18 pairs, changes were 1.21 J/m² off, against 1.36 for predicting none. All 18 were calculated to wet fully, though 13 were measured at over 90°, perhaps on oxidised faces. Each value is then twice the metal's surface energy, whatever the substrate. With one disputed pair, Cu on TiB₂, the method is no better than predicting no change. The height is unchecked. Those pairs are all on TiB₂, ZrB₂ and HfB₂, so the other borides are unchecked, as are films of Sb, Bi and compounds.", "properties": {"work of adhesion": {"bar": "missed, with an error in a change of 1.21 J/m² where at most 0.45 was allowed, and 55% of signs right where 80% were needed", "least_change_taken_as_resolved": "1.3 J/m²"}}}, "warnings": ["The film is perfectly ordered, and none of its elements is let gather at a face. Its contact angle is only formal."], "caution": "Some of these results are doubtful; see the notes after them.", "work_of_adhesion_J_per_m2": 4.93, "work_to_part_J_per_m2": 4.93, "work_to_part_before_sides_relax_J_per_m2": 5.4, "work_to_part_by_PET_MAD_J_per_m2": 4.62, "given_back_as_sides_relax_J_per_m2": {"film": 0.36, "ceramic": 0.11}, "contact_angle_degrees": 23, "metal_surface_energy_J_per_m2": 2.57, "ceramic_surface_energy_mean_of_both_faces_J_per_m2": 3.79, "first_layer_above_highest_ceramic_atom_angstrom": 2.12, "first_layer_to_nearest_ceramic_atom": {"Al–B": {"least_angstrom": 3.59, "mean_angstrom": 3.75, "film_atoms": 8, "film_atoms_near_the_least": 7, "near_means_within_angstrom": 0.35}, "Al–V": {"least_angstrom": 2.46, "mean_angstrom": 2.58, "film_atoms": 8, "film_atoms_near_the_least": 8, "near_means_within_angstrom": 0.35}, "Co–B": {"least_angstrom": 3.56, "mean_angstrom": 3.61, "film_atoms": 8, "film_atoms_near_the_least": 8, "near_means_within_angstrom": 0.35}, "Co–V": {"least_angstrom": 2.26, "mean_angstrom": 2.41, "film_atoms": 8, "film_atoms_near_the_least": 6, "near_means_within_angstrom": 0.35}}, "in_the_top_angstrom_of_a_cell_of_the_bare_face": "1 V", "area_angstrom2": 84.8, "film_principal_strains": [0.0033, -0.0592], "angle_as_laid_between_film_shortest_in_plane_bond_and_face_shortest_repeat_degrees": 7.6, "k_mesh": [3, 3, 1], "crystals": ["CoAl is indexed in Pm-3m, with a = 2.818 Å, as DFT relaxed it. It started from the Materials Project's entry mp-284, which PET-MAD relaxed first."], "structure_relaxed_by_PET_MAD": {"cell_angstrom": [[-1.492, 7.751, 0.0], [-10.442, -2.584, 0.0], [0.0, 0.0, 26.712]], "elements": ["B", "B", "B", "B", "B", "B", "B", "B", "B", "B", "B", "B", "B", "B", "B", "B", "B", "B", "B", "B", "B", "B", "V", "V", "V", "V", "V", "V", "V", "V", "V", "V", "V", "B", "B", "B", "B", "B", "B", "B", "B", "B", "B", "B", "B", "B", "B", "B", "B", "B", "B", "B", "B", "B", "B", "V", "V", "V", "V", "V", "V", "V", "V", "V", "V", "V", "B", "B", "B", "B", "B", "B", "B", "B", "B", "B", "B", "B", "B", "B", "B", "B", "B", "B", "B", "B", "B", "B", "V", "V", "V", "V", "V", "V", "V", "V", "V", "V", "V", "Al", "Al", "Al", "Al", "Al", "Al", "Al", "Al", "Co", "Co", "Co", "Co", "Co", "Co", "Co", "Co", "Al", "Al", "Al", "Al", "Al", "Al", "Al", "Al", "Co", "Co", "Co", "Co", "Co", "Co", "Co", "Co", "Al", "Al", "Al", "Al", "Al", "Al", "Al", "Al", "Co", "Co", "Co", "Co", "Co", "Co", "Co", "Co", "Al", "Al", "Al", "Al", "Al", "Al", "Al", "Al", "Co", "Co", "Co", "Co", "Co", "Co", "Co", "Co"], "positions_angstrom": [[-8.95, 1.723, 5.5], [-10.442, 4.307, 5.5], [-5.967, 1.723, 5.5], [-7.458, 4.307, 5.5], [-7.458, -0.861, 5.5], [-2.983, 1.723, 5.5], [-4.475, 4.307, 5.5], [-4.475, -0.861, 5.5], [-10.442, -0.861, 5.5], [-1.492, 4.307, 5.5], [-2.983, 6.89, 5.5], [-7.458, 0.862, 5.5], [-8.95, 3.446, 5.5], [-4.475, 0.862, 5.5], [-5.967, 3.446, 5.5], [-7.458, 6.029, 5.5], [-1.492, 0.862, 5.5], [-2.983, 3.446, 5.5], [-4.475, 6.029, 5.5], [-8.95, -1.722, 5.5], [-10.442, 0.862, 5.5], [-1.492, 6.029, 5.5], [-8.95, 0.0, 7.028], [-10.442, 2.584, 7.028], [-5.967, 0.0, 7.028], [-7.459, 2.584, 7.028], [-8.95, 5.168, 7.028], [-2.984, 0.0, 7.028], [-4.475, 2.584, 7.028], [-5.967, 5.168, 7.028], [-0.0, 0.0, 7.028], [-1.492, 2.584, 7.028], [-2.984, 5.168, 7.028], [-8.95, 1.722, 8.507], [-10.442, 4.306, 8.507], [-5.967, 1.722, 8.507], [-7.459, 4.306, 8.507], [-7.459, -0.861, 8.507], [-2.983, 1.722, 8.507], [-4.475, 4.306, 8.507], [-4.475, -0.861, 8.507], [-10.442, -0.861, 8.507], [-1.492, 4.306, 8.507], [-2.983, 6.89, 8.507], [-7.459, 0.861, 8.507], [-8.95, 3.445, 8.507], [-4.475, 0.861, 8.507], [-5.967, 3.445, 8.507], [-7.459, 6.029, 8.507], [-1.492, 0.861, 8.507], [-2.983, 3.445, 8.507], [-4.475, 6.029, 8.507], [-8.95, -1.722, 8.507], [-10.442, 0.861, 8.507], [-1.492, 6.029, 8.507], [-8.951, -0.0, 10.0], [-10.439, 2.579, 10.009], [-5.966, 0.003, 9.994], [-7.458, 2.582, 9.993], [-8.95, 5.163, 9.989], [-2.984, 0.006, 10.011], [-4.473, 2.586, 10.001], [-5.965, 5.173, 9.989], [-0.006, -0.0, 10.004], [-1.49, 2.585, 10.025], [-2.976, 5.169, 10.004], [-8.931, 1.712, 11.566], [-10.438, 4.3, 11.537], [-5.973, 1.725, 11.545], [-7.454, 4.31, 11.514], [-7.458, -0.868, 11.492], [-2.999, 1.728, 11.604], [-4.471, 4.327, 11.528], [-4.486, -0.85, 11.522], [-10.446, -0.867, 11.557], [-1.471, 4.314, 11.582], [-2.991, 6.892, 11.57], [-7.451, 0.864, 11.543], [-8.939, 3.438, 11.518], [-4.493, 0.877, 11.57], [-5.966, 3.456, 11.492], [-7.462, 6.029, 11.515], [-1.51, 0.859, 11.585], [-2.977, 3.456, 11.56], [-4.478, 6.039, 11.54], [-8.952, -1.739, 11.528], [-10.424, 0.861, 11.597], [-1.483, 6.032, 11.568], [-8.871, -0.097, 12.919], [-10.366, 2.629, 13.004], [-5.995, -0.065, 12.951], [-7.428, 2.654, 12.95], [-8.935, 5.157, 12.907], [-3.058, -0.04, 13.007], [-4.551, 2.689, 12.92], [-5.981, 5.18, 12.908], [-1.494, 7.777, 12.975], [-1.484, 2.591, 13.002], [-2.976, 5.148, 12.975], [-4.779, 5.793, 15.127], [-5.569, 9.602, 15.242], [-7.463, 5.169, 15.117], [-8.211, 9.044, 15.119], [-10.148, 4.546, 15.124], [-10.857, 8.488, 15.239], [-12.686, 3.879, 15.179], [-13.434, 7.751, 15.464], [-6.463, 7.378, 15.073], [-5.78, 3.523, 15.077], [-9.147, 6.817, 15.075], [-8.466, 2.959, 15.07], [-11.746, 6.255, 15.051], [-11.125, 2.215, 15.124], [-14.252, 5.537, 15.136], [-13.626, 1.501, 15.055], [-5.217, 7.734, 17.177], [-4.49, 3.864, 17.154], [-7.836, 7.101, 17.142], [-7.095, 3.237, 17.142], [-10.44, 6.474, 17.153], [-9.714, 2.604, 17.174], [-13.032, 5.815, 17.223], [-12.34, 1.94, 17.221], [-6.152, 5.485, 17.194], [-6.914, 9.348, 17.208], [-8.778, 4.854, 17.192], [-9.507, 8.743, 17.206], [-11.383, 4.204, 17.2], [-12.106, 8.102, 17.297], [-13.988, 3.552, 17.202], [-14.757, 7.405, 17.298], [-4.854, 5.815, 19.219], [-5.6, 9.691, 19.219], [-7.465, 5.169, 19.219], [-8.211, 9.045, 19.219], [-10.075, 4.523, 19.219], [-10.821, 8.399, 19.219], [-12.686, 3.877, 19.219], [-13.432, 7.753, 19.219], [-6.532, 7.43, 19.219], [-5.787, 3.554, 19.219], [-9.143, 6.784, 19.219], [-8.397, 2.908, 19.219], [-11.754, 6.138, 19.219], [-11.008, 2.262, 19.219], [-14.364, 5.492, 19.219], [-13.618, 1.617, 19.219], [-5.227, 7.753, 21.212], [-4.481, 3.877, 21.212], [-7.838, 7.107, 21.212], [-7.092, 3.231, 21.212], [-10.448, 6.461, 21.212], [-9.702, 2.586, 21.212], [-13.059, 5.815, 21.212], [-12.313, 1.94, 21.212], [-6.16, 5.492, 21.212], [-6.905, 9.368, 21.212], [-8.77, 4.846, 21.212], [-9.516, 8.722, 21.212], [-11.381, 4.2, 21.212], [-12.126, 8.076, 21.212], [-13.991, 3.554, 21.212], [-14.737, 7.43, 21.212]]}, "structure_relaxed_by_DFT": {"cell_angstrom": [[-1.492, 7.751, 0.0], [-10.442, -2.584, 0.0], [0.0, 0.0, 26.712]], "elements": ["B", "B", "B", "B", "B", "B", "B", "B", "B", "B", "B", "B", "B", "B", "B", "B", "B", "B", "B", "B", "B", "B", "V", "V", "V", "V", "V", "V", "V", "V", "V", "V", "V", "B", "B", "B", "B", "B", "B", "B", "B", "B", "B", "B", "B", "B", "B", "B", "B", "B", "B", "B", "B", "B", "B", "V", "V", "V", "V", "V", "V", "V", "V", "V", "V", "V", "B", "B", "B", "B", "B", "B", "B", "B", "B", "B", "B", "B", "B", "B", "B", "B", "B", "B", "B", "B", "B", "B", "V", "V", "V", "V", "V", "V", "V", "V", "V", "V", "V", "Al", "Al", "Al", "Al", "Al", "Al", "Al", "Al", "Co", "Co", "Co", "Co", "Co", "Co", "Co", "Co", "Al", "Al", "Al", "Al", "Al", "Al", "Al", "Al", "Co", "Co", "Co", "Co", "Co", "Co", "Co", "Co", "Al", "Al", "Al", "Al", "Al", "Al", "Al", "Al", "Co", "Co", "Co", "Co", "Co", "Co", "Co", "Co", "Al", "Al", "Al", "Al", "Al", "Al", "Al", "Al", "Co", "Co", "Co", "Co", "Co", "Co", "Co", "Co"], "positions_angstrom": [[-8.95, 1.723, 5.5], [-10.442, 4.307, 5.5], [-5.967, 1.723, 5.5], [-7.458, 4.307, 5.5], [-7.458, -0.861, 5.5], [-2.983, 1.723, 5.5], [-4.475, 4.307, 5.5], [-4.475, -0.861, 5.5], [-10.442, -0.861, 5.5], [-1.492, 4.307, 5.5], [-2.983, 6.89, 5.5], [-7.458, 0.862, 5.5], [-8.95, 3.446, 5.5], [-4.475, 0.862, 5.5], [-5.967, 3.446, 5.5], [-7.458, 6.029, 5.5], [-1.492, 0.862, 5.5], [-2.983, 3.446, 5.5], [-4.475, 6.029, 5.5], [-8.95, -1.722, 5.5], [-10.442, 0.862, 5.5], [-1.492, 6.029, 5.5], [-8.95, 0.0, 7.028], [-10.442, 2.584, 7.028], [-5.967, 0.0, 7.028], [-7.459, 2.584, 7.028], [-8.95, 5.168, 7.028], [-2.984, 0.0, 7.028], [-4.475, 2.584, 7.028], [-5.967, 5.168, 7.028], [-0.0, 0.0, 7.028], [-1.492, 2.584, 7.028], [-2.984, 5.168, 7.028], [-8.95, 1.722, 8.507], [-10.442, 4.306, 8.507], [-5.967, 1.722, 8.507], [-7.459, 4.306, 8.507], [-7.459, -0.861, 8.507], [-2.983, 1.722, 8.507], [-4.475, 4.306, 8.507], [-4.475, -0.861, 8.507], [-10.442, -0.861, 8.507], [-1.492, 4.306, 8.507], [-2.983, 6.89, 8.507], [-7.459, 0.861, 8.507], [-8.95, 3.445, 8.507], [-4.475, 0.861, 8.507], [-5.967, 3.445, 8.507], [-7.459, 6.029, 8.507], [-1.492, 0.861, 8.507], [-2.983, 3.445, 8.507], [-4.475, 6.029, 8.507], [-8.95, -1.722, 8.507], [-10.442, 0.861, 8.507], [-1.492, 6.029, 8.507], [-8.959, -0.0, 10.006], [-10.442, 2.577, 10.018], [-5.968, 0.007, 10.001], [-7.457, 2.577, 10.0], [-8.954, 5.162, 9.997], [-2.984, 0.007, 10.019], [-4.466, 2.584, 10.007], [-5.963, 5.173, 9.998], [-0.004, -0.003, 10.011], [-1.492, 2.584, 10.036], [-2.98, 5.17, 10.011], [-8.941, 1.713, 11.566], [-10.44, 4.301, 11.533], [-5.97, 1.718, 11.538], [-7.456, 4.307, 11.509], [-7.46, -0.867, 11.494], [-2.993, 1.723, 11.589], [-4.473, 4.318, 11.521], [-4.481, -0.856, 11.525], [-10.446, -0.868, 11.553], [-1.48, 4.312, 11.578], [-2.988, 6.891, 11.564], [-7.455, 0.865, 11.537], [-8.945, 3.439, 11.523], [-4.484, 0.87, 11.567], [-5.965, 3.45, 11.494], [-7.461, 6.028, 11.51], [-1.503, 0.855, 11.58], [-2.979, 3.451, 11.554], [-4.477, 6.033, 11.535], [-8.953, -1.735, 11.52], [-10.432, 0.86, 11.587], [-1.487, 6.026, 11.563], [-8.886, -0.084, 12.902], [-10.389, 2.625, 13.0], [-5.999, -0.053, 12.93], [-7.428, 2.636, 12.929], [-8.943, 5.168, 12.881], [-3.035, -0.044, 13.002], [-4.539, 2.668, 12.902], [-5.977, 5.165, 12.882], [-1.482, 7.763, 12.954], [-1.489, 2.585, 12.96], [-2.991, 5.154, 12.954], [-4.793, 5.795, 15.104], [-5.572, 9.622, 15.234], [-7.465, 5.168, 15.09], [-8.212, 9.043, 15.088], [-10.138, 4.543, 15.101], [-10.855, 8.467, 15.23], [-12.688, 3.88, 15.15], [-13.434, 7.752, 15.416], [-6.473, 7.392, 15.06], [-5.777, 3.531, 15.052], [-9.154, 6.806, 15.052], [-8.459, 2.945, 15.057], [-11.756, 6.218, 15.073], [-11.096, 2.222, 15.115], [-14.283, 5.533, 15.12], [-13.62, 1.535, 15.074], [-5.22, 7.734, 17.167], [-4.493, 3.865, 17.148], [-7.837, 7.098, 17.127], [-7.095, 3.239, 17.126], [-10.439, 6.473, 17.146], [-9.713, 2.604, 17.165], [-13.041, 5.815, 17.206], [-12.333, 1.94, 17.206], [-6.155, 5.486, 17.169], [-6.919, 9.348, 17.178], [-8.777, 4.851, 17.168], [-9.506, 8.74, 17.177], [-11.386, 4.208, 17.172], [-12.111, 8.094, 17.264], [-13.987, 3.547, 17.173], [-14.754, 7.412, 17.266], [-4.855, 5.815, 19.207], [-5.601, 9.691, 19.207], [-7.466, 5.169, 19.207], [-8.212, 9.045, 19.207], [-10.076, 4.523, 19.207], [-10.822, 8.399, 19.207], [-12.687, 3.877, 19.207], [-13.433, 7.753, 19.207], [-6.534, 7.43, 19.207], [-5.788, 3.554, 19.207], [-9.144, 6.784, 19.207], [-8.398, 2.908, 19.207], [-11.755, 6.138, 19.207], [-11.009, 2.262, 19.207], [-14.365, 5.492, 19.207], [-13.619, 1.616, 19.207], [-5.228, 7.753, 21.199], [-4.482, 3.877, 21.199], [-7.839, 7.107, 21.199], [-7.093, 3.231, 21.199], [-10.449, 6.461, 21.199], [-9.704, 2.585, 21.199], [-13.06, 5.815, 21.199], [-12.314, 1.94, 21.199], [-6.161, 5.492, 21.199], [-6.906, 9.368, 21.199], [-8.771, 4.846, 21.199], [-9.517, 8.722, 21.199], [-11.382, 4.2, 21.199], [-12.128, 8.076, 21.199], [-13.992, 3.554, 21.199], [-14.738, 7.43, 21.199]]}, "notes_on_the_results": {"warnings": ["To fit the cell, the film's area is reduced by over 5%. The metal's surface energy is that strained film's. The comparison with measurements used unstrained ones, so it doesn't test this one.", "The work to part, the contact angle and any cap on the work of adhesion are the strained film's too. A thick film or a drop would shed the strain, and its values would need a less strained cell."]}, "run_times": ["search of a film's placings with PET-MAD (163 atoms): 76 s on 16 vCPUs (AMD EPYC).", "r²SCAN+rVV10 relaxation of a slab, 5 runs (64 to 163 atoms): 36 to 575 s each on 16 vCPUs (AMD EPYC, Intel Xeon).", "r²SCAN+rVV10 relaxation of a metal's crystal and slab, 2 runs (16 atoms): 21 to 118 s each on 16 vCPUs (AMD EPYC, Intel Xeon)."]}